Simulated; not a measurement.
{"formula": "Gd9Bi5O5", "space_group": "P4/n", "property": "electric field gradients and quadrupole couplings", "method": {"name": "r²SCAN", "program": "dft", "known_error": "In our tests on 74 crystals, none a known magnet or with a U, 83 quadrupole couplings lay typically 10% from the measured ones, but small ones can be far off, and in four salts with nearly degenerate d orbitals Fe's Mössbauer splittings were mostly 1.6 to 3 times too large."}, "notes": ["The gradients are for atoms at rest. Vzz is the tensor's principal value of largest size. A coupling is the size of eQVzz/h, for the isotope's tabulated quadrupole moment Q (Stone, IAEA, INDC(NDS)-0833, 2021, and for Bi arXiv:2503.19488). A site's number counts its element's sites in the structure's order. The gradients are calculated with harder PAW data than usual, which can change the gradients at elements other than Bi by about a tenth.", "Spin–orbit coupling is left out, which can move the gradients at and beside Gd and Bi. In our tests it moved some heavy elements' by next to nothing, and Bi's in Bi₂Se₃ by over half.", "The gradient at Gd1, Gd2 and Gd3 is less sure than the known error says: in our tests on three metals, Gd's was 0.4 to 1.6 times the measured one.", "The remaining notes are on the crystal's structure and ground state.", "r²SCAN can choose the wrong magnetic order in a metal."], "caution": "Some of these results are doubtful; see the notes after them.", "structure": {"origin_choice": 2, "cell": {"a": 10.086, "c": 9.049}, "sites": [["Gd", "2c", 0.25, 0.25, 0.1768], ["Gd", "8g", 0.0239, 0.1673, 0.5022], ["Gd", "8g", 0.0445, 0.6449, 0.1617], ["Bi", "2c", 0.25, 0.25, 0.8172], ["Bi", "8g", 0.0549, 0.6545, 0.8013], ["O", "2c", 0.25, 0.25, 0.4349], ["O", "8g", 0.0237, 0.6294, 0.414]], "relaxed_in": "r²SCAN", "starting_structure": "a guess, made by putting other elements into another crystal's structure, and relaxing or resizing it with learned potentials"}, "values": {"sites": {"Gd1": {"Vzz_1e21_V_per_m2": -13.8, "asymmetry": 0.01, "isotope": "155Gd", "quadrupole_coupling_size_MHz": 423, "highest_NQR_line_MHz": 211}, "Gd2": {"Vzz_1e21_V_per_m2": -27.3, "asymmetry": 0.61, "isotope": "155Gd", "quadrupole_coupling_size_MHz": 838, "highest_NQR_line_MHz": 444}, "Gd3": {"Vzz_1e21_V_per_m2": -13.0, "asymmetry": 0.29, "isotope": "155Gd", "quadrupole_coupling_size_MHz": 400, "highest_NQR_line_MHz": 203}, "Bi1": {"Vzz_1e21_V_per_m2": 3.4, "asymmetry": 0.31, "Vzz_axis": "along its bonds to Gd and O", "isotope": "209Bi", "quadrupole_coupling_size_MHz": 34.7, "highest_NQR_line_MHz": 5.74}, "Bi2": {"Vzz_1e21_V_per_m2": 6.85, "asymmetry": 0.64, "isotope": "209Bi", "quadrupole_coupling_size_MHz": 69.9, "highest_NQR_line_MHz": 11.3}, "O1": {"Vzz_1e21_V_per_m2": -2.58, "asymmetry": 0.02, "isotope": "17O", "quadrupole_coupling_size_MHz": 1.6, "highest_NQR_line_MHz": 0.48}, "O2": {"Vzz_1e21_V_per_m2": 1.04, "asymmetry": 0.85, "isotope": "17O", "quadrupole_coupling_size_MHz": 0.645, "highest_NQR_line_MHz": 0.175}}}, "ground_state": {"method": "r²SCAN", "program": "dft", "energy_above_hull_meV_per_atom": 0, "magnetic_order": "antiferromagnetic", "kind_of_order_is_decided_in_this_method": false}, "notes_on_the_results": {"notes": ["At Bi1, a coarser mesh of k-points changes the gradient by 9%.", "By Löwdin's projections, Bi1's p orbital along the axis of Vzz holds 1.32 electrons, and the two across it 1.30 each on average; Bi2's p orbital along the axis of Vzz holds 1.30 electrons, and the two across it 1.33 each on average. These counts move charge from anions to cations, so they compare only between sites with like neighbours, and to about 0.03 electron. In our tests an imbalance of under 0.2 electron followed the gradient poorly.", "At Gd1, Gd2, Gd3, O1 and O2, a coarser mesh of k-points may change the gradient by up to a quarter, or by 0.04 × 10²¹ V/m² where it is small.", "The gradients are those of the magnetic state, whose order, uneven filling of the orbitals or slight distortion can give a site a gradient or an asymmetry that the structure's symmetry forbids. Where it makes a site's atoms differ, the largest is given. Vzz runs from +5.66 to +6.85 at Bi2 and from +1.01 to +1.04 at O2. An NQR line leaves out the hyperfine field of that order, which would split it.", "Where the asymmetry is near 1, Vzz's sign and axis say little.", "The remaining notes are on the crystal's structure and ground state.", "The magnetic order is undecided, since the lowest states are too close to rank with confidence."]}, "run_times": {"this_property": ["r²SCAN single point with electric field gradients, 2 runs (38 atoms, spin-polarised, 800 eV cutoff): 24 min (54 k-points) and 64 min (120 k-points) on 32 vCPUs.", "r²SCAN single point (38 atoms, 96 k-points, spin-polarised): 68 min on 16 vCPUs (AMD EPYC).", "Together these used 66 vCPU-hours."]}}